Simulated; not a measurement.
{"fragment": "TaBr5", "formula": "TaBr5", "covered_by": "CH3*, 10 in the cell, or 7.2 a nm²", "face": "Al₃Ta(110)", "about": "Part of a network of reactions for the thermal atomic layer deposition of Al3Ta on itself. The slab was cut from the crystal at rev-vdW-DF2's lattice (a = 3.846, c = 8.550 Å), and is 8.1 Å thick, with its lowest 57% of atoms held and Al outermost. In rev-vdW-DF2 it had the lowest surface energy of 23 endings of 9 low-index faces that aren't polar, each in its smallest cell, at chemical potentials midway between those of the film's equilibria with its two neighbouring solids. In rev-vdW-DF2's tests of this slab with Cl, CO and an adatom, a finer k-mesh than the energies' moved an energy of adsorption by up to 0.01 eV (0.7%), a wider cell (where the site was the same) by 0.01 eV (0.6%), and more held layers by 0.04 eV (2.3%), where the percentages are of those energies' mean size.", "method": "Plane-wave PAW DFT in our DFT code. rev-vdW-DF2 made the structures and vibrations, from starts that learned potentials proposed, and r²SCAN+rVV10, optB88-vdW and RPBE are single points on those structures. optB88-vdW is close kin to rev-vdW-DF2, so their agreement shows little. RPBE has no dispersion, so it binds large fragments too weakly, to the slab and to each other. A star marks what is adsorbed. Energies are electronic, with no zero-point energy unless they say so. PET-MAD ran with D3 dispersion. The slab is Al66Ta18, with its lowest 48 atoms held, in a cell of 1.40 nm² by 30 Å, with a dipole correction. Its k-mesh is 2×2 shifted for structures and 3×3 for energies, which are extrapolated from a Gaussian smearing of 0.2 eV. Each energy had a search for lower electronic states. rev-vdW-DF2's also tested for a magnet, and the other methods have spin only where it found one. In a bond or a structure the slab's atoms are marked (s) and the layer's (l), and z is from the slab's highest atom under the layer alone. Atoms count as bonded within 1.22 times the sum of their covalent radii plus 0.1 Å, and hollows of different stacking aren't told apart. Wavenumbers are with the slab held still, so by the reduced mass the stretch of a bond to one of its atoms is too low, by up to about half where that atom is much the lighter. The layer is held still too, so the stretch of a heavy atom's bond to one of its light atoms can be several times too low. The layer's copies are spectators, and whatever the equation names is added to them. Every structure has that same count, which stay whole on the slab but are arranged anew, and its energy is taken against the layer alone, as its own search arranged it, which needn't be the lowest way. What is added can squeeze the spectators into the rest of a small cell, which can cost more than on a wide face at this coverage. Only a metal atom that is added, bare or in a complex, may bond to spectators, and not if one of its ligands is their like. Any other bond to one counts as another species, and so as another step. Whether such a layer would form, or last at a process's temperature, isn't tested here.", "the_layer_alone_in_rev-vdW-DF2": {"copies_by_their_bonds": {"C to 1 Al": 9, "C to 1 Al and 1 Ta; H to 1 Ta": 1}}, "known_errors": ["Against 9 binding energies of H, O and small molecules on Ru, Rh and Ir, derived from measurements, the mean absolute error was 0.33 eV (29% of the mean size) in rev-vdW-DF2, 0.49 (43%) in r²SCAN+rVV10, 0.33 (29%) in optB88-vdW and 0.29 (25%) in RPBE. In rev-vdW-DF2, all of them were too strong. RPBE's error is mostly that of NH₃ and two alkanes, which it binds too weakly or not at all. In rev-vdW-DF2, 7 differences between them of over 0.2 eV (0.61 on average) were 25% off, and 100% had the right sign. So rev-vdW-DF2 missed our pass mark (0.2 eV and 25%, with differences under 50% off and 85% right in sign). Trends between faces are barely tested. No measured case had a halogen, a precursor or a large ligand, or was on Mo or a compound.", "In all 26 whole reactions that were checked against tabulated enthalpies (of metal halides, carbonyls and RuO₄), all four methods put the way from the gaseous precursor to the film too far uphill, by a mean 1.6 to 1.9 eV a molecule (47% to 57% of the mean size). Their spread doesn't show this error, and how it's shared among the steps is unknown.", "That check is of clean faces. Among spectators only two values were checked, water's binding among O on Ru and CO's barrier to burning among O on Rh (with 0.44 of a layer, against the measured 0.5), and the mean absolute error was 0.18 eV (20% of the mean size) in rev-vdW-DF2, 0.33 (37%) in r²SCAN+rVV10, 0.18 (21%) in optB88-vdW and 0.27 (30%) in RPBE. These are too few for a pass.", "A lower arrangement may exist. A fragment that is no step's reactant has seldom had such a start.", "Of 161 random states and tops on covered faces, a search twice as long from another seed found one lower by over 0.1 eV for 29 (18%), by 1.12 eV at most, and only a higher one for 25. It found one for 1 of the 2 that had none.", "In 14 random cases with no spin in the narrower cells, VASP's r²SCAN+rVV10 gave the saddles' heights over their two ends within 0.008 eV of this program's on average (1.0% of their mean size), and 0.04 eV at worst."], "search": "The learned potential PET-MAD relaxed 56 starts, and then 72 changes to the lowest. The starts brought the free molecule down onto the layer or into a hole in it, or took its poses from the clean face, so a lower form may lie behind a barrier. Some were set aside, as one of the slab's atoms left its site (5 starts). Another learned potential relaxed the lowest again. DFT relaxed 4 of the proposed structures.", "reaction": "TaBr5(g) → TaBr5*", "its_energy_eV": {"covered": {"rev-vdW-DF2": -0.47, "r²SCAN+rVV10": -0.61, "optB88-vdW": -0.66, "RPBE": 0.51, "range": "1.17 eV, 208% of their mean size (0.19 eV without RPBE)", "signs": "differ, but only by RPBE's"}, "clean": {"rev-vdW-DF2": -2.36, "r²SCAN+rVV10": -2.64, "optB88-vdW": -2.37, "RPBE": -0.93}}, "rise_from_the_clean_face_eV": {"rev-vdW-DF2": 1.88, "r²SCAN+rVV10": 2.03, "optB88-vdW": 1.71, "RPBE": 1.43, "range": "0.60 eV, 34% of their mean size (0.32 eV without RPBE)", "signs": "agree"}, "in_rev-vdW-DF2": {"bonded": "it lies clear of the slab", "bonded_on_the_clean_face": "Ta to 4 Al and 1 Ta; Br to 1 Al (×4)", "bonds_to_the_slab_Å": "none, and the nearest contact is 4.89 Å", "own_bonds_Å": {"Ta1–Br2": 2.47, "Ta1–Br3": 2.48, "Ta1–Br4": 2.39, "Ta1–Br5": 2.49, "Ta1–Br6": 2.49}, "bader_charge_e": -0.06, "bader_charges_e": {"Ta1": 2.11, "Br2": -0.44, "Br3": -0.45, "Br4": -0.37, "Br5": -0.46, "Br6": -0.46}, "work_function_eV": {"the_layer_alone": 4.8, "with_it": 4.7}, "wavenumbers_cm-1": "9 13 20 22 33 35 39 74 86 89 101 106 126 183 224 241 244 272", "to_the_nearest_spectators_Å": ["Ta1–H(l) 2.95", "Br5–H(l) 3.00", "Br6–H(l) 3.06"], "structure_Å": "Ta1 0.00 0.00 5.27; Br2 1.58 -1.87 4.89; Br3 -1.84 -1.65 5.29; Br4 0.41 0.42 7.59; Br5 1.63 1.48 4.10; Br6 -1.71 1.75 4.83; H(l) -0.62 0.28 2.39; H(l) 1.05 3.54 2.01; H(l) -2.56 2.87 2.12"}, "notes": ["TaBr5* is bound differently on the clean face (Ta to 4 Al and 1 Ta; Br to 1 Al (×4)), so the two faces' values are of unlike states."], "doubts": ["Some of these results are doubtful; see the notes after them."], "notes_on_the_results": {"doubts": ["In rev-vdW-DF2 1 of 4 starts of TaBr5* didn't stay as they were. The lowest of those moved an atom of the surface by 2.2 Å, 0.58 eV below the given state, which may be short-lived."]}, "run_times": ["a search for a fragment's layers with the learned potential PET-MAD (172 atoms): 5,309 s on 16 vCPUs (AMD EPYC).", "anneals by molecular dynamics, and relaxations with a learned potential, and not DFT (124 atoms): 147 s on one shared H100.", "relaxations with a learned potential, and not DFT, 2 runs (124 to 130 atoms): 2 to 4 s each on one shared H100.", "rev-vdW-DF2 relaxation of a slab in our DFT code, 9 runs (124 to 130 atoms): 120 to 1,014 s each on 16 vCPUs (AMD EPYC, Intel Xeon).", "rev-vdW-DF2 single point on a slab in our DFT code, with a search for lower electronic states, 4 runs (124 to 130 atoms): 40 to 407 s each on 16 vCPUs (AMD EPYC).", "a search for a fragment's poses with the learned potential PET-MAD (90 atoms): 463 s on 16 vCPUs (AMD EPYC).", "a search for a fragment's poses among spectators with the learned potential PET-MAD (130 atoms): 934 s on 16 vCPUs (AMD EPYC).", "r²SCAN+rVV10 single point on a slab in our DFT code, with a search for lower electronic states, 2 runs (124 to 130 atoms): 221 to 282 s each on 16 vCPUs (AMD EPYC, Intel Xeon).", "optB88-vdW single point on a slab in our DFT code, with a search for lower electronic states, 2 runs (124 to 130 atoms): 82 to 262 s each on 16 vCPUs (AMD EPYC, Intel Xeon).", "RPBE single point on a slab in our DFT code, with a search for lower electronic states, 2 runs (124 to 130 atoms): 63 to 87 s each on 16 vCPUs (AMD EPYC).", "rev-vdW-DF2 force constants of an adsorbate by finite differences in our DFT code (130 atoms): 637 s on 16 vCPUs (AMD EPYC)."]}